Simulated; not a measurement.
{"formula": "La2Zn6Ge3", "space_group": "P-62m", "property": "thermal expansion", "method": {"name": "the quasi-harmonic approximation to first order (Grüneisen's relation), by finite displacements in r²SCAN", "program": "The DFT code for the forces and stresses, with our own scripts for the phonons and their sums", "known_error": "In our test of r²SCAN on 24 metals, mostly elements, the mean coefficient near 300 K was typically 10% from the measured one, and nine in ten were within 27%, while along an axis r²SCAN and PBEsol differed by up to 7 × 10⁻⁶/K in seven metals, and by 17 in a layered one."}, "notes": ["The phonons are frozen waves at one special wavevector, in a supercell of 44 atoms, with the crystal pulled and pushed by up to 0.8%.", "The modes and the stiffness are kept as at 0 K, so above 300 K a real crystal's coefficient usually rises further than these do.", "The full quasi-harmonic approximation, which lets the crystal soften as it swells, is no surer than the first order. Here the full approximation takes each frequency as a straight line in the strain. In our test on seven cubic crystals, a fifth to a third of its rise over the first-order value came from that simplification.", "In our test, a finer set of wavevectors typically moved the Grüneisen parameter of a group of modes by under 0.1, but by up to 0.4, and its mean frequency by up to 6%.", "The listed modes are at the volume of 0 K, and their Grüneisen parameters are for pressure from all sides. A single mode's is less sure than a group's, above all at a low frequency.", "In a metal the axes are much less sure than their mean.", "Left out are defects, melting and other changes of phase, and any anharmonicity beyond the modes' shift with strain.", "A mean coefficient is over the directions, and at one temperature unless a range is named. The bulk moduli are Reuss's bound. Those at 0 and 300 K are the static lattice's at those temperatures' volumes, so they have only the softening that comes from swelling. The modes are grouped by frequency, and their Grüneisen parameters are weighted by heat capacity. Those, the thermal pressures and any compliances are at the volume of 0 K with zero-point motion, and the mean coefficient is the thermal pressure over three times the modulus there.", "Wavevectors q are in the reciprocal axes of the conventional cell."], "caution": "Some of these results are doubtful; see the notes after them.", "structure": {"cell": {"a": 7.673, "c": 4.136}, "sites": [["La", "2c", "1/3", "2/3", 0], ["Zn", "3f", 0.1873, 0, 0], ["Zn", "3g", 0.7111, 0, 0.5], ["Ge", "3g", 0.377, 0, 0.5]], "relaxed_in": "r²SCAN", "starting_structure": "a measured one from the Crystallography Open Database"}, "values": {"mean_linear_expansion_at_300_K_1e-6_per_K": 16.6, "expansion_by_axis_at_300_K_1e-6_per_K": {"a": 15.1, "b": 15.1, "c": 19.6}, "thermal_pressure_by_axis_at_300_K_MPa_per_K": {"a": 3.9, "b": 3.9, "c": 4.2}, "compliances_at_0_K_per_TPa": {"S11 + S12": 5.68, "S13": -1.68, "S33": 7.83}, "mean_linear_expansion_by_temperature_1e-6_per_K": {"100 K": 12.9, "200 K": 15.9, "300 K": 16.6, "400 K": 16.9, "500 K": 17.0, "700 K": 17.1, "1000 K": null, "1300 K": null}, "mean_linear_expansion_from_300_to_1000_K_1e-6_per_K": null, "fully_quasi_harmonic_expansion_at_300_K_1e-6_per_K": 18.3, "electrons_part_of_expansion_1e-6_per_K": 0.1, "mean_gruneisen_parameter_at_300_K": 1.92, "mean_frequency_by_third_of_the_modes_cm-1": {"lowest": 79, "middle": 126, "highest": 198}, "gruneisen_parameter_by_third_of_the_modes": {"lowest": 2.2, "middle": 1.9, "highest": 1.7}, "part_of_mean_expansion_by_third_of_the_modes_1e-6_per_K": {"lowest": 6.5, "middle": 5.3, "highest": 4.7}, "thermal_pressure_at_300_K_MPa_per_K": 4.0, "zero_point_swelling_percent_of_volume": 0.47, "volume_at_300_K_Å3_per_atom": 19.48, "density_at_300_K_g_per_cm3": 6.88, "static_bulk_modulus_GPa": 82, "bulk_modulus_at_0_K_GPa": 80, "bulk_modulus_at_300_K_GPa": 77, "heat_capacity_at_constant_pressure_at_300_K_J_per_K_mol_atoms": 24.8, "specific_heat_at_300_K_J_per_g_K": 0.307, "electrons_part_of_heat_capacity_J_per_K_mol_atoms": 0.1, "calculated_wavevectors": [{"at": "q = (1/2, 0, 1/4)", "modes_as_cm-1_and_gruneisen_parameter": [[52, 2.7], [64, 3.0], [66, 1.9], [71, 2.6], [71, 1.8], [74, 2.4], [83, 2.6], [92, 1.8], [95, 1.7], [100, 1.7], [102, 2.1], [108, 2.0], [114, 1.9], [115, 1.9], [116, 1.8], [117, 1.8], [120, 1.8], [124, 1.9], [130, 1.8], [133, 1.9], [148, 1.7], [162, 1.7], [162, 1.7], [174, 1.69], [177, 1.67], [177, 1.71], [185, 1.82], [205, 1.69], [206, 1.7], [212, 1.71], [216, 1.73], [220, 1.68], [240, 1.53]]}]}, "measured": ["Measured: volume 19.41 Å³/atom (diffraction)."], "ground_state": {"method": "r²SCAN", "program": "dft", "energy_above_hull_meV_per_atom": 0, "magnetic_order": "none"}, "notes_on_the_results": {"notes": ["The wavevectors were chosen by the learned potentials PET-MAD and PET-OMat, which give 18.6 and 19.0 × 10⁻⁶/K for the mean coefficient at 300 K, on structures that the potentials relaxed and DFT didn't. In our tests such a set typically missed a denser one's mean coefficient by 1%, and one time in ten by 4%, and an axis by three times as much.", "By 1000 K its length along an axis has changed by over 1.7%, beyond which this first-order theory isn't trusted. At face value, and if the crystal stays solid, its mean coefficients in 10⁻⁶/K are 17.3 at 1000 K, 17.3 at 1300 K and an average of 17.1 from 300 to 1000 K, none of which is counted as a result.", "No mode at these wavevectors has a negative Grüneisen parameter.", "In DFT the crystal has no imaginary mode at the wavevectors that were calculated for these numbers, near the volume that zero-point motion gives it. The electrons are smeared by 0.25 eV, which can hide an instability that comes from states near the Fermi level. The crystal is stable throughout the zone in the learned potentials PET-MAD and PET-OMat, on structures that the potentials relaxed and DFT didn't.", "A separate calculation of its harmonic spectrum, by frozen waves, found no imaginary mode at its own wavevectors."]}, "run_times": {"this_property": ["The learned potential PET-MAD, relaxation, and quasi-harmonic phonons in supercells (11-atom unit cell): 2.9 min on 4 vCPUs (AMD EPYC).", "The learned potential PET-OMat, relaxation, and quasi-harmonic phonons in supercells (11-atom unit cell): 2.0 min on 4 vCPUs (AMD EPYC).", "r²SCAN single point, 16 runs (11 atoms, 396 k-points): 28 to 35 s each on 4 vCPUs (AMD EPYC), summing to 8.3 min.", "r²SCAN single point, 36 runs (44 atoms, 45 k-points): 96 s to 2.4 min each on 16 vCPUs (AMD EPYC), summing to 71 min.", "Together these used 20 vCPU-hours."]}}